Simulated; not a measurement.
{"formula": "Rb3Nb2AsSe11", "space_group": "Cc", "property": "relaxed structure and ground state", "method": {"name": "r²SCAN", "program": "VASP 6.6.1", "in_general": "The crystal is relaxed with density functional theory in VASP, a plane-wave PAW code, using r²SCAN, a meta-GGA functional, with spin. DFT starts from a learned potential's guess (PET-MAD or PET-OMat) where that lies near the starting structure, and from the starting structure too where the guess goes far. A few collinear magnetic orders are tried wherever a moment survives, and the relaxation keeps the starting symmetry unless such an order lowers it. All this is at 0 K, for perfectly ordered crystals, without zero-point energy, spin–orbit coupling, a Hubbard U or long-range dispersion forces. VASP gives the energies, forces and stresses, and our own optimiser moves the atoms and the cell, with the stress corrected for the finite cutoff."}, "values": {"volume_Å3_per_atom": 30.53, "density_g_per_cm3": 4.43, "formation_energy_eV_per_atom": -0.881, "cohesive_energy_eV_per_atom": 3.57, "band_gap_eV": 1.46, "least_direct_gap_eV": 1.54, "magnetic_order": "none"}, "structure": {"cell": {"a": 15.257, "b": 13.575, "c": 10.154, "beta": 99.24}, "sites": [["Rb", "4a", 0, 0.0675, 0], ["Rb", "4a", 0.1124, 0.4193, 0.7587], ["Rb", "4a", 0.2496, 0.0761, 0.6679], ["Nb", "4a", 0.1989, 0.2288, 0.2741], ["Nb", "4a", 0.3834, 0.2974, 0.0894], ["As", "4a", 0.4638, 0.1605, 0.8258], ["Se", "4a", 0.0321, 0.1662, 0.6753], ["Se", "4a", 0.0899, 0.3061, 0.08], ["Se", "4a", 0.1162, 0.3418, 0.4289], ["Se", "4a", 0.1328, 0.0813, 0.331], ["Se", "4a", 0.2054, 0.2065, 0.0185], ["Se", "4a", 0.2973, 0.4598, 0.0271], ["Se", "4a", 0.3036, 0.4042, 0.2474], ["Se", "4a", 0.3263, 0.2549, 0.4771], ["Se", "4a", 0.3668, 0.1675, 0.2943], ["Se", "4a", 0.3976, 0.319, 0.8349], ["Se", "4a", 0.3961, 0.1065, 0.0155]], "relaxed_in": "r²SCAN", "starting_structure": "a measured one from the Crystallography Open Database", "before_relaxation": {"space_group": "Cc", "cell": {"a": 15.111, "b": 13.242, "c": 10.041, "beta": 99.77}, "sites": [["Rb", "4a", 0, 0.0679, 0], ["Rb", "4a", 0.1149, 0.4234, 0.7541], ["Rb", "4a", 0.2502, 0.0785, 0.6734], ["Nb", "4a", 0.2013, 0.2259, 0.2726], ["Nb", "4a", 0.3851, 0.2929, 0.0881], ["As", "4a", 0.4683, 0.157, 0.822], ["Se", "4a", 0.0344, 0.1689, 0.6731], ["Se", "4a", 0.0906, 0.3072, 0.0764], ["Se", "4a", 0.1208, 0.3407, 0.4305], ["Se", "4a", 0.131, 0.0796, 0.3308], ["Se", "4a", 0.2054, 0.2043, 0.0143], ["Se", "4a", 0.2986, 0.4602, 0.025], ["Se", "4a", 0.3064, 0.4039, 0.2467], ["Se", "4a", 0.3319, 0.2492, 0.4788], ["Se", "4a", 0.3697, 0.1599, 0.2932], ["Se", "4a", 0.3976, 0.3171, 0.8299], ["Se", "4a", 0.4001, 0.0993, 0.0108]]}}, "measured": ["Measured at an unlisted temperature: a = 15.111 Å, b = 13.242 Å, c = 10.041 Å and β = 99.77° (Do and Kanatzidis, Journal of Alloys and Compounds 381, 41, 2004; COD 1536471). The relaxed volume is 4.8% larger. In the measured cell, the relaxed fractional coordinates put every atom within 0.11 Å of its measured place."], "notes_on_the_results": {"notes": ["Relaxed Rb₃Nb₂AsSe₁₁: space group Cc, 34 atoms in the primitive cell, 30.53 Å³ per atom, 4.43 g/cm³", "Neighbours: Rb1 has 11 Se at 3.47 to 4.25 Å and 2 Nb at 4.24 and 4.36 Å [1 more Se at 4.48 Å]. Rb2 has 10 Se at 3.52 to 4.14 Å and 1 As at 4.10 Å [1 more Se at 4.28 Å]. Rb3 has 10 Se at 3.38 to 4.20 Å and 1 As at 3.59 Å [2 more Se at 4.62 to 4.63 Å]. Nb1 has 7 Se at 2.36 to 2.90 Å [distorted NbSe₇ pentagonal bipyramid]. Nb2 has 7 Se at 2.35 to 2.97 Å [distorted NbSe₇ pentagonal bipyramid]. As has 3 Se (1 at 2.38, 1 at 2.39 and 1 at 2.44 Å) and 2 Rb at 3.59 and 4.10 Å. Se1 and Se4 have 1 Nb at 2.35 to 2.36 Å and 4 Rb at 3.38 to 3.70 Å. Se2 has 1 Se at 2.38 Å, 1 Nb at 2.59 Å (Se–Se–Nb 64°) and 3 Rb (1 at 3.56, 1 at 3.67 and 1 at 4.14 Å). Se3 has 1 As at 2.39 Å, 1 Nb at 2.66 Å (As–Se–Nb 105°) and 2 Rb at 3.52 and 3.67 Å. Se5 has 1 Se at 2.38 Å, 2 Nb at 2.63 and 2.97 Å and 4 Rb at 3.64 to 4.14 Å. Se6 and Se8 have 1 Se at 2.35 to 2.37 Å, 1 Nb at 2.59 to 2.62 Å (Se–Se–Nb 63 to 64°) and 2 Rb at 3.43 to 3.64 Å. Se7 and Se9 have 1 Se at 2.35 to 2.37 Å, 2 Nb at 2.61 to 2.90 Å and 2 Rb at 3.64 to 4.00 Å. Se10 and Se11 have 1 As at 2.38 to 2.44 Å, 1 Nb at 2.64 to 2.71 Å (As–Se–Nb 89 to 92°) and 3 Rb at 3.81 to 4.25 Å. The shortest Nb–Nb distance is 3.74 Å.", "Formation energy: −0.881 eV per atom, from bcc Rb (space group Im-3m), bcc Nb (space group Im-3m), black As (space group Cmce, not its usual form) and trigonal Se (space group P3_121).", "Magnetism: no moments survive from a start with parallel spins.", "Band gap (r²SCAN): 1.46 eV, indirect, from Γ to a point near k = (0.89, 0, −0.56). The least direct gap is 1.54 eV, at a point near k = (0.73, 0, 0.42). Here k is in the reciprocal axes of the conventional cell."]}, "run_times": {"this_calculation": ["The learned potential PET-MAD, first guess at the structure, which DFT may not use (34 atoms): 11 s on 4 vCPUs (AMD EPYC).", "VASP, r²SCAN single point, 2 runs (34 atoms): 6.0 min (9 k-points, spin-polarised, light settings) and 10 min (24 k-points) on 16 vCPUs.", "The learned potential PET-OMat, finite-difference Hessian to precondition DFT's relaxation (34 atoms): 16 s on 4 vCPUs (Intel Xeon).", "VASP, r²SCAN relaxation (34 atoms, 9 k-points, 4 steps): 17 min on 16 vCPUs (Intel Xeon).", "VASP, r²SCAN single point with band energies (34 atoms, 12 k-points, bands at 85 k-points): 45 min on 16 vCPUs (AMD EPYC).", "Together these used 21 vCPU-hours."]}}